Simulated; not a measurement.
{"formula": "ZnP2O6", "space_group": "Cc", "property": "spontaneous polarisation and its reversal", "method": {"name": "r²SCAN, by the Berry phase along a path from a relaxed non-polar structure, at 0 K", "program": "The DFT code, with our own scripts for that structure, the path, the branch and the barrier", "known_error": "In our tests on 22 ferroelectric phases, the polarisation at 0 K was typically 28% from the one measured at finite temperature and usually too high, by half or more in all five with barriers under 5 meV per atom. At worst it was 6.6 times the measured one in SrBi₂Ta₂O₉ and 3.5 times in Sn₂P₂S₆, or 1.9 and 2.3 times other published values, which we took up only after seeing those misses. No measurement tests the barrier or the field."}, "notes": ["The polarisation by this route is the change from the reference, a non-polar structure halfway to the reversed crystal, on the one branch that the Berry phase follows over 7 points of a path from there to the crystal, which are interpolated and not relaxed. It is the charge that this route carries, and one that moves other atoms, or turns whole molecules, can give another size or the opposite sign.", "The components add as vectors along the cell's oblique axes, and so aren't projections.", "The reference was relaxed with its symmetry held, and is given with its own axes, origin and order of sites.", "The ideal field comes from the path's steepest slope of the energy against the polarisation, with the whole crystal turning over at once. Real crystals switch at far lower fields, by moving the walls between domains, if they don't break down first.", "Of three far references that were found, DFT was given only the one that a learned potential, PET-OMat, chose after relaxing each itself. No value here is the potential's.", "References were sought only in the crystal's primitive cell. An antipolar order that needs a larger cell wasn't tried, and could lie far lower, even below the crystal.", "The remaining notes are on the crystal's structure and ground state.", "A real form can lie above another if it is made at high pressure or temperature. DFT can also misrank two forms, as r²SCAN puts rutile above anatase, and hcp Co above bcc.", "The gap in r²SCAN is typically 20 to 30% too narrow, by our tests."], "caution": "Some of these results are doubtful; see the notes after them.", "structure": {"cell": {"a": 7.658, "b": 7.628, "c": 16.346, "beta": 92.07}, "sites": [["Zn", "4a", 0, 0.0993, 0], ["Zn", "4a", 0.0896, 0.1937, 0.2155], ["P", "4a", 0.176, 0.2105, 0.7435], ["P", "4a", 0.1893, 0.4806, 0.3554], ["P", "4a", 0.4108, 0.0176, 0.9727], ["P", "4a", 0.4153, 0.2705, 0.108], ["O", "4a", 0.0016, 0.4328, 0.3895], ["O", "4a", 0.0361, 0.3027, 0.6817], ["O", "4a", 0.1177, 0.0316, 0.7657], ["O", "4a", 0.1542, 0.3242, 0.8235], ["O", "4a", 0.2195, 0.3607, 0.2857], ["O", "4a", 0.2204, 0.0371, 0.9563], ["O", "4a", 0.2331, 0.2084, 0.1201], ["O", "4a", 0.3212, 0.4926, 0.4238], ["O", "4a", 0.3515, 0.2314, 0.7088], ["O", "4a", 0.4501, 0.4618, 0.0974], ["O", "4a", 0.478, 0.1515, 0.506], ["O", "4a", 0.4881, 0.1711, 0.0307]], "relaxed_in": "r²SCAN", "starting_structure": "a measured one from the Crystallography Open Database"}, "values": {"spontaneous_polarisation_μC_per_cm2": null, "switching_barrier_upper_bound_meV_per_atom": 119, "polar_well_depth_upper_bound_meV_per_atom": 33.2, "ideal_switching_field_upper_bound_MV_per_cm": 191, "polarisation_by_this_route_μC_per_cm2": 27.2, "its_components_along_the_axes_μC_per_cm2": {"a": 0.0, "c": -27.2}, "quanta_between_branches_μC_per_cm2": {"a": 25.7, "c": 54.9}, "shifts_along_the_polarisation_Å": {"Zn1": 1.22, "Zn2": 0.81, "P1": -0.25, "P2": -0.22, "P3": 0.41, "P4": 0.06, "O1": 0.49, "O2": -0.19, "O3": -0.33, "O4": -0.36, "O5": 0.24, "O6": 0.48, "O7": 0.34, "O8": -1.15, "O9": -0.17, "O10": -0.06, "O11": 0.58, "O12": 0.14}, "reference_band_gap_eV": 5.37, "reference_energy_above_the_crystal_meV_per_atom": 33.2, "reference_structure": {"space_group": "C2/c", "cell": {"a": 7.393, "b": 7.928, "c": 17.821, "beta": 101.06}, "sites": [["Zn", "8f", 0.0084, 0.3296, 0.1555], ["P", "8f", 0.1234, 0.2645, 0.6918], ["P", "8f", 0.1386, 0.0148, 0.578], ["O", "4a", 0, 0, 0], ["O", "4e", 0, 0.797, 0.25], ["O", "8f", 0.0333, 0.1534, 0.6198], ["O", "8f", 0.1024, 0.4453, 0.6738], ["O", "8f", 0.1437, 0.1488, 0.1202], ["O", "8f", 0.1819, 0.2938, 0.2788], ["O", "8f", 0.1842, 0.4119, 0.4341]]}}, "ground_state": {"method": "r²SCAN", "program": "dft", "energy_above_hull_meV_per_atom": 15, "magnetic_order": "none"}, "notes_on_the_results": {"notes": ["The polarisation is given as this route's and not as the crystal's, since the route carries so little charge for its barrier that a field is unlikely to drive it.", "The shifts of the crystal's sites run from the reference to the crystal, and are measured from the mean of the O atoms. The largest shift in any direction is 1.40 Å, of O.", "The path has a hump, 45% of the way from the crystal to the reference. It may be far smaller or absent on a better path, and another route could be easier. Without the hump, the barrier would be the reference's own height.", "The path has a gap at every point that was calculated.", "The search went on to far references, which take a large shear, or a shift of over 1.2 Å for some atom or 0.56 Å as a root mean square. Their paths' values are printed only for comparison, since a real crystal may well not switch by so long a route.", "A far one, in space group C2/c, lies 89.5 meV per atom above the crystal. Its unrelaxed path's barrier is 98.5 meV per atom, and it carries 27.7 μC/cm².", "The remaining notes are on the crystal's structure and ground state.", "The crystal lies 15 meV per atom above another structure of this formula, a measured one (COD 1007095) in space group C2/c."]}, "run_times": {"this_property": ["r²SCAN relaxation, 4 runs (36 atoms, 18 k-points): from 8 s (2 steps) to 25 s (12 steps) on 16 vCPUs (AMD EPYC), summing to 66 s.", "r²SCAN single point, 2 runs (36 atoms, 96 k-points): 14 to 15 s each on 16 vCPUs (AMD EPYC).", "r²SCAN single point with band energies, 4 runs (36 atoms, 18 k-points): from 11 s (bands at 20 k-points) to 17 s (bands at 48 k-points) on 16 vCPUs (AMD EPYC), summing to 55 s.", "r²SCAN single point with Berry-phase polarisation, 17 runs (36 atoms, 50 k-points): 12 to 20 s each on 16 vCPUs (AMD EPYC), summing to 4.5 min.", "The learned potential PET-OMat, screening of polarisation-switching paths (36 atoms, 3 paths): 40 s on 4 vCPUs (AMD EPYC).", "Together these used 1.9 vCPU-hours."]}}